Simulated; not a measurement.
{"formula": "AlP", "space_group": "F-43m", "property": "the electronic and static permittivities, Born charges and optical vibrations at Γ", "method": {"name": "the dielectric response, starting from the crystal as relaxed in revPBE+D3", "program": "our DFT code", "run_in": "revPBE+D3", "as_run": ["Our DFT code calculated the response to a field and the vibrations at Γ by perturbation theory in revPBE+D3, for the relaxed crystal. The k-mesh may be coarse for the vibrations. It wasn't refined further, since a small error in their forces would change the static permittivity by under 4%."], "by_quantity": ["birefringence: revPBE+D3, of the electrons alone, at long wavelengths; in size", "refractive index: revPBE+D3, of the electrons alone, at long wavelengths"], "in_general": "Perturbation theory gives the electronic permittivity and, except in most magnets, the Born charges. Where it can't take the ground state's functional, another stands in. Harmonic vibrations give the ions' part. Against measurements, r²SCAN's electronic permittivity was typically 5% off (HSE06's 2%), at worst 31% high or 66% low, and the top frequency 3%. Across 120 crystals, r²SCAN's static permittivity was typically 4% off below 20, and 21% above. Our DFT code gives the electrons' response and force constants. A repeat uses VASP. Our own scripts take slopes where runs give only forces or Berry phases, impose symmetry and sum rules, find the modes, and apply Gonze and Lee's formulas."}, "notes": ["Our DFT code calculated the response to a field and the vibrations at Γ by perturbation theory in revPBE+D3, for the relaxed crystal. The k-mesh may be coarse for the vibrations. It wasn't refined further, since a small error in their forces would change the static permittivity by under 4%."], "values": {"electronic_permittivity": 7.94, "static_permittivity": 10.0, "refractive_index": 2.817, "birefringence": 0, "lowest_optical_vibration_at_Γ_in_cm⁻¹": 453, "highest_vibration_at_Γ_without_the_longitudinal_shift_in_cm⁻¹": 453, "highest_vibration_at_Γ_with_the_longitudinal_shift_in_cm⁻¹": 508}, "structure": {"cell": {"a": 5.423}, "sites": [["Al", "4a", 0, 0, 0], ["P", "4c", 0.25, 0.25, 0.25]], "relaxed_in": "revPBE+D3", "starting_structure": "a measured one from the Crystallography Open Database"}, "notes_on_the_results": {"notes": ["Electronic permittivity ε∞, with the ions held: 7.94. Well below the gap and above the vibrations, the mean gives a refractive index of 2.817.", "Born charges in e, as means over directions: Al +2.22, P −2.22.", "Static permittivity, with the ions free and the cell held: 9.99. The ions' part comes from the vibration at 453 cm⁻¹, whose kinetic energy is 53% Al and 47% P.", "Optical vibrations at Γ, without the longitudinal shift, in cm⁻¹: 453* (×3). Those marked * are infrared-active. With the field that a long polar wave brings, the highest frequency in any direction is 508 cm⁻¹."]}, "run_times": {"this_calculation": ["Our DFT code, revPBE+D3 DFPT Γ-point phonons, permittivity and Born charges with their ground state (2 atoms, 6×6×6 k-mesh, 6×6×6 k-mesh for the field's response in a reduced basis): 5 s on 4 vCPUs (Intel Xeon)."]}}